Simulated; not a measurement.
{"formula": "Ag5BiS6", "space_group": "C2/m", "property": "orbital make-up of the electronic states", "method": {"name": "r²SCAN, with Löwdin's projections of the states", "program": "our DFT code", "known_error": "In our tests on 61 crystals, our DFT code and VASP agreed within 0.05 eV on a centre and 1 point on a share nine times in ten, but another choice of orbitals often changes a share by 10 to 60% of itself, and typically moves a centre by 0.1 eV, or by 0.3 for an early metal's d and 0.7 for a metal's p."}, "notes": ["Our DFT code projects the states on free atoms' orbitals, made orthogonal by Löwdin's method, and our own script averages over energy, so counts and shares are approximate.", "A shell's centre is the mean energy of the middle 80% of its filled states, over all its element's atoms, and its marks are the means around their 10% and 90% points. Its count includes its share of the bonds, so a formally empty shell has one too.", "Energies are from the Fermi level, and states are counted down to −12 eV, or −17 for Bi 6s, Bi 6p and S 3p. A shell may have gaps between its marks, so its centre is a mean and needn't be a level. Weight in a distant band can pull a mark far out, and the centre too.", "Densities of states are of both spins, and are converged to about 5%, except beside narrow peaks and in dips. Those at the Fermi level are averaged over about 0.1 eV, so beside a steep edge they take in its tail.", "The rest of the states lies in shells that aren't named, such as most elements' outer s, or in no orbital, as between the atoms. Most metals' empty p shells aren't projected on, so their neighbours' counts and shares take in part of that weight.", "These states are calculated without spin–orbit coupling, which would split Bi 6p."], "structure": {"cell": {"a": 6.978, "b": 11.11, "c": 6.906, "beta": 114.39}, "sites": [["Ag", "2a", 0, 0, 0], ["Ag", "4g", 0, 0.3326, 0], ["Ag", "4h", 0, 0.1606, 0.5], ["Bi", "2d", 0, 0.5, 0.5], ["S", "4i", 0.2932, 0, 0.7674], ["S", "8j", 0.1875, 0.1652, 0.2565]], "relaxed_in": "r²SCAN", "starting_structure": "a calculated one from the Alexandria database"}, "values": {"filled_shells": {"Ag 4d": {"electrons_per_atom": 9.6, "centre_eV": -4.07, "lower_mark_eV": -5.4, "upper_mark_eV": -2.4}, "Bi 6s": {"electrons_per_atom": 1.9, "centre_eV": -10.53, "lower_mark_eV": -14.2, "upper_mark_eV": -3.5}, "Bi 6p": {"electrons_per_atom": 2.2, "centre_eV": null, "lower_mark_eV": null, "upper_mark_eV": -1.4}, "S 3p": {"electrons_per_atom": 4.7, "centre_eV": -3.19, "lower_mark_eV": -5.7, "upper_mark_eV": -0.8}}, "states_at_the_fermi_level_per_eV_per_atom": 0.44, "mean_states_per_eV_per_atom_in_ranges_from_the_fermi_level": {"−1.5 to 0 eV": 0.49, "−0.3 to 0 eV": 0.41, "0 to 0.3 eV": 0.49, "0 to 1.5 eV": 0.22}, "shares_at_the_fermi_level_percent": {"S 3p": 66, "Ag 4d": 24, "Bi 6p": 3, "Bi 6s": 1, "the rest": 6}, "states_at_the_fermi_level_per_eV_per_atom_of_its_element": {"Ag 4d": 0.26, "Bi 6s": 0.039, "Bi 6p": 0.17, "S 3p": 0.58}}, "ground_state": {"method": "r²SCAN", "program": "our DFT code", "energy_above_hull_meV_per_atom": 70, "magnetic_order": "none"}, "notes_on_the_results": {"notes": ["Part of Bi 6p lies far down, among the s bands, which pull its lower mark down to −13.0 eV, and can pull its centre too, which comes out at −4.97 eV, so neither is given as a value.", "Within 1.5 eV of the Fermi level the density of states, per eV and atom and averaged over about 0.1 eV, is highest (0.69) at the lower end of that range. Within 1.5 eV of the Fermi level it is lowest (0.000) at +1.35 eV."]}, "run_times": {"this_property": ["Our DFT code, r²SCAN single point with density of states (12 atoms, 294 k-points, 1,584-point k-mesh for the density of states): 59 s on 16 vCPUs (Intel Xeon)."]}}